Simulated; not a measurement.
{"formula": "Mg8Pd2Zn", "space_group": "C2/m", "property": "plasma frequency and Fermi velocity", "method": {"name": "r²SCAN", "program": "The DFT code and BoltzTraP2 26.3.1", "known_error": "In our tests on 28 metals, its plasma frequencies missed the measured ones by 13% in the median and were mostly too high, most of all in the magnets Fe and FeSn, at 1.7 and 2.6 times the measured."}, "notes": ["BoltzTraP2 interpolated the bands from 2071 irreducible k-points. The sums over the Fermi surface are at 300 K, without spin–orbit coupling. The plasma frequency is Drude's, unscreened. All electrons are taken to have one mean free path λ, which isn't calculated. Correlations that make electrons heavier are left out."], "values": {"plasma_frequency_eV": 5.84, "rms_fermi_velocity_1e5_m_per_s": 9.11, "resistivity_times_mean_free_path_1e-16_ohm_m2": 13.6, "lowest_plasma_frequency_eV": 4.87, "highest_plasma_frequency_eV": 6.33, "resistivity_times_mean_free_path_along_best_axis_1e-16_ohm_m2": 12.0, "resistivity_times_mean_free_path_along_worst_axis_1e-16_ohm_m2": 18.7}, "structure": {"cell": {"a": 15.147, "b": 4.535, "c": 6.609, "beta": 112.72}, "sites": [["Mg", "4i", 0.11, 0, 0.4474], ["Mg", "4i", 0.1702, 0, 0.9313], ["Mg", "4i", 0.3173, 0, 0.7419], ["Mg", "4i", 0.4749, 0, 0.2457], ["Pd", "4i", 0.3144, 0, 0.3291], ["Zn", "2a", 0, 0, 0]], "relaxed_in": "r²SCAN", "starting_structure": "a calculated one from the Alexandria database"}, "ground_state": {"method": "r²SCAN", "program": "dft", "energy_above_hull_meV_per_atom": 30, "magnetic_order": "none"}, "notes_on_the_results": {"notes": ["The plasma frequency is 6.33 eV at 11° from the normal to the ab plane, 6.21 along b and 4.87 at 11° from a, with a root mean square of 5.84. On their own k-mesh, these sums have 0.30 states per eV and atom at the Fermi level.", "The resistivity times λ is 18.7 × 10⁻¹⁶ Ω m² at 7° from the normal to the bc plane and 12.0 across that direction, with a harmonic mean of 13.6."]}, "run_times": {"this_property": ["r²SCAN single point with band energies, 8 runs (11 atoms, 243 k-points): from 12 s (bands at 102 k-points) to 29 s (bands at 1,036 k-points) on 16 vCPUs (AMD EPYC), summing to 2.5 min.", "BoltzTraP2, band interpolation and Boltzmann transport, 4 runs (11 atoms, 7 bands): from 10 s (102 irreducible k-points) to 29 s (2,071 irreducible k-points) on 4 vCPUs (AMD EPYC), summing to 67 s.", "Together these used 44 vCPU-minutes."]}}